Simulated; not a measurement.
{"formula": "Rb4AgAuAs2", "space_group": "C2/m", "property": "spin–orbit splittings at the band edges", "method": {"name": "r²SCAN with spin–orbit coupling", "program": "dft", "known_error": "In our tests on 11 semiconductors with no atom heavier than tellurium, r²SCAN's split-off energies were typically 5% under the measured ones (in Carrier and Wei, arXiv:cond-mat/0403409), while its gaps are usually too narrow, and its spin splittings have had only one test against measurement (Sakano et al., arXiv:1205.3005)."}, "notes": ["The bands, and so the gap, were made self-consistent with spin–orbit coupling, with no atom moved.", "The crystal has an inversion, which with time reversal keeps every level twofold, so no band's spins are split.", "The remaining notes are on the crystal's structure and ground state.", "The gap in r²SCAN+rVV10 is typically 20 to 30% too narrow, by our tests."], "structure": {"cell": {"a": 7.908, "b": 10.367, "c": 6.204, "beta": 90.46}, "sites": [["Rb", "8j", 0.1466, 0.3292, 0.7468], ["Ag", "2a", 0, 0, 0], ["Au", "2c", 0, 0, 0.5], ["As", "4i", 0.2512, 0, 0.7492]], "relaxed_in": "r²SCAN+rVV10", "starting_structure": "a calculated one from the Open Quantum Materials Database"}, "values": {"r²SCAN_gap_without_the_coupling_eV": 1.34, "r²SCAN_gap_with_the_coupling_eV": 1.29, "valence_top_at": "Γ", "conduction_bottom_at": "Γ", "valence_spin_splitting_meV": 0, "valence_spin_splitting_coefficient_α_eV_Å": 0, "conduction_spin_splitting_meV": 0, "conduction_spin_splitting_coefficient_α_eV_Å": 0}, "ground_state": {"method": "r²SCAN+rVV10", "program": "dft", "energy_above_hull_meV_per_atom": 0, "magnetic_order": "none"}, "notes_on_the_results": {"notes": ["Without the coupling, neither edge is a threefold level that lies clear of the other bands, so no split-off energy is given."]}, "run_times": {"this_property": ["r²SCAN single point, 2 runs (8 atoms): 10 s (36 k-points) and 17 s (144 k-points) on 4 vCPUs (AMD EPYC).", "r²SCAN single point with band energies, 2 runs (8 atoms, 36 k-points): 11 s (bands at 5 k-points) and 18 s (bands at 100 k-points) on 4 vCPUs (AMD EPYC).", "r²SCAN+SOC single point with band energies (8 atoms, 36 k-points, with a search for the band edges over many further k-points): 11 s on 16 vCPUs (AMD EPYC).", "Together these used 6.7 vCPU-minutes."]}}